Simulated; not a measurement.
{"formula": "Ba4Ta2WO12", "space_group": "R3m", "property": "lattice thermal conductivity", "of": {"temperature_K": 600}, "method": {"name": "the phonons' Boltzmann equation with three-phonon, four-phonon and isotope scattering, and wave-like tunnelling between branches, on forces from r²SCAN", "program": "The DFT code, phono3py 4.13 and FourPhonon 1.3, with our own scripts for the force constants", "known_error": "In our test of r²SCAN near 300 K on 7 crystals with such strongly damped phonons, it was typically a factor of 1.4 from the measured value, and mostly too low."}, "notes": ["The crystal is taken as perfectly ordered, and any mixing of its elements on one kind of site, as in a solid solution, would usually lower the conductivity, and greatly if their masses differ widely.", "The conductivity is a mean over directions, for the perfect lattice as it is at 0 K, whether or not that survives to this temperature.", "The force constants were fitted to the forces in 74 randomly displaced supercells, with Born charges found by perturbation theory with r²SCAN.", "The strongest bonds set the cubic forces' share, which says little of a loosely held atom.", "The carriers' medians are weighted by the heat that each mode carries, and that of the free path needn't be the product of the other two. These medians follow whichever modes still carry the heat, so more scattering can raise them.", "Branches are counted from the lowest at each wavevector.", "The phonons' mesh has 441 wavevectors, and a listed mode's share of the heat is that of all its equivalent wavevectors together. The modes nearest Γ also stand for the longer waves that the mesh misses, so their shares, and those of the lowest frequencies, depend on the mesh.", "Tunnelling between branches is in the conductivity, and is left out of the shares of the heat and of the medians.", "An element's sites are numbered in the order in which the structure lists them.", "Wavevectors q are in the reciprocal axes of the conventional cell.", "The values leave out spin–orbit coupling.", "The remaining notes are on the crystal's structure and ground state.", "In a wide-gap oxide of Ti, V, Nb, Ta, Mo or W, the gap in r²SCAN is typically 0 to 15% below the measured edge of absorption, by our tests.", "With spin–orbit coupling a gap in r²SCAN is usually too narrow, so it needn't be nearer the real one than the gap without."], "caution": "Some of these results are doubtful; see the notes after them.", "structure": {"cell": {"a": 5.779, "c": 28.181}, "sites": [["Ba", "3a", 0, 0, 0], ["Ba", "3a", 0, 0, 0.1505], ["Ba", "3a", 0, 0, 0.4218], ["Ba", "3a", 0, 0, 0.5782], ["Ta", "3a", 0, 0, 0.2883], ["Ta", "3a", 0, 0, 0.7105], ["W", "3a", 0, 0, 0.8671], ["O", "9b", 0.1634, 0.8366, 0.7418], ["O", "9b", 0.1639, 0.8361, 0.3269], ["O", "9b", 0.1654, 0.8346, 0.9137], ["O", "9b", 0.1754, 0.8246, 0.5026]], "relaxed_in": "r²SCAN", "starting_structure": "a guess, made by putting other elements into another crystal's structure, and relaxing or resizing it with learned potentials"}, "values": {"conductivity_W_per_m_K": 1.8, "conductivity_by_axis_W_per_m_K": {"a": 2.1, "b": 2.1, "c": 1.3}, "isotopically_pure_conductivity_W_per_m_K": 1.8, "conductivity_in_100_nm_grains_W_per_m_K": 1.7, "conductivity_by_axis_within_one_100_nm_grain_W_per_m_K": {"a": 2.0, "b": 2.0, "c": 1.1}, "frequency_below_which_heat_is_carried_in_100_nm_grains_cm-1": {"50%": 61, "90%": 329}, "percent_of_heat_by_the_lowest_three_branches_in_100_nm_grains": 53, "lattice_thermal_diffusivity_mm2_per_s": 0.67, "isochoric_heat_capacity_MJ_per_m3_K": 2.71, "heat_carriers": {"median_free_path_nm": 7.1, "median_speed_km_per_s": 2.5, "median_lifetime_ps": 2.9, "percent_of_heat_capacity_that_carries_half_the_heat": 0.86}, "frequency_below_which_heat_is_carried_cm-1": {"50%": 56, "90%": 316}, "percent_of_heat_by_frequency_cm-1": {"0 to 50": 32, "50 to 100": 37, "100 to 150": 9, "150 to 200": 5, "200 to 250": 2, "250 to 300": 3, "300 to 350": 5, "350 to 400": 3, "over 400": 4}, "percent_of_heat_by_branch": {"1": 17, "2": 19, "3": 23, "4": 3, "5": 3, "6": 2, "7 to 57": 34}, "modes_that_carry_the_most_heat": [{"branch": 3, "at": "q = (1/7, 0, 0)", "equivalent_wavevectors": 6, "frequency_cm-1": 52, "speed_km_per_s": 5.1, "lifetime_ps": 5.2, "percent_of_heat": 5.5}, {"branch": 3, "at": "q = (1/7, 0, 1/3)", "equivalent_wavevectors": 6, "frequency_cm-1": 56, "speed_km_per_s": 5.1, "lifetime_ps": 4.6, "percent_of_heat": 4.2}, {"branch": 3, "at": "q = (0, 0, 1/3)", "equivalent_wavevectors": 2, "frequency_cm-1": 19, "speed_km_per_s": 4.7, "lifetime_ps": 42, "percent_of_heat": 4.0}, {"branch": 3, "at": "q = (0, 1/7, 1/3)", "equivalent_wavevectors": 6, "frequency_cm-1": 52, "speed_km_per_s": 4.8, "lifetime_ps": 4.3, "percent_of_heat": 3.4}, {"branch": 1, "at": "q = (1/7, 0, 0)", "equivalent_wavevectors": 6, "frequency_cm-1": 26, "speed_km_per_s": 2.9, "lifetime_ps": 7.2, "percent_of_heat": 2.5}, {"branch": 1, "at": "q = (0, 1/7, 1/3)", "equivalent_wavevectors": 6, "frequency_cm-1": 30, "speed_km_per_s": 2.9, "lifetime_ps": 8.4, "percent_of_heat": 2.4}, {"branch": 2, "at": "q = (1/7, 0, 0)", "equivalent_wavevectors": 6, "frequency_cm-1": 29, "speed_km_per_s": 2.8, "lifetime_ps": 7.5, "percent_of_heat": 2.4}, {"branch": 2, "at": "q = (0, 1/7, 1/3)", "equivalent_wavevectors": 6, "frequency_cm-1": 33, "speed_km_per_s": 3.0, "lifetime_ps": 7.6, "percent_of_heat": 2.3}], "heat_capacity_weighted_anharmonic_linewidth_percent_of_frequency": 5.3, "cubic_forces_at_classical_thermal_displacements_percent_of_harmonic": 22, "four_phonon_percent_of_heat_carrying_phonons_scattering": 14, "tunnelling_percent_of_conductivity": 38}, "ground_state": {"method": "r²SCAN", "program": "dft", "energy_above_hull_meV_per_atom": 0, "magnetic_order": "none"}, "notes_on_the_results": {"notes": ["The conductivity would be 11% higher without four-phonon scattering, and 1% lower in the relaxation-time approximation.", "Our own correction for the longest sound waves, which phono3py's mesh samples poorly, gives 6% of the conductivity.", "The grains' walls are taken to scatter every phonon. The conductivity in grains includes 0.69 W/(m K) of tunnelling, which was calculated again with the walls' scattering added to the modes' widths. The values by axis within one grain include tunnelling.", "Tunnelling isn't calculated again for the mean values without four-phonon scattering and with one isotope of each element, but is held at 0.69 W/(m K).", "By the fitted force constants, the lowest optical mode at Γ is 78 cm⁻¹, moving the atoms mostly perpendicular to c, with 74% of its kinetic energy on Ba (43% on Ba3 and 17% on Ba2), 14% on O and 11% on Ta; and the lowest mode of the waves that double the cell, at q = (0, 0, 3/2), is 40 cm⁻¹, moving the atoms mostly perpendicular to c, with 35% of its kinetic energy on Ba (17% on Ba4 and 15% on Ba1), 34% on Ta (21% on Ta1 and 12% on Ta2), 18% on O and 14% on W. Under 40 cm⁻¹ the fit can be off by tens of cm⁻¹, and can hide a weak instability. A mode can be low because its atoms are heavy, so these shares needn't show which atom is held most loosely.", "At 600 K its phonons are strongly damped. Heat then also shifts their frequencies, which is left out, and can change the value by a third or more.", "A separate calculation of its harmonic spectrum, by frozen waves, found no imaginary mode at its own wavevectors."]}, "run_times": {"this_property": ["Drawing of randomly displaced supercells: 2 s on 4 vCPUs (Intel Xeon).", "r²SCAN single point, 76 runs: from 8 s (57 atoms, 6 k-points) to 28 s (95 atoms, 2×2×2 k-mesh) on 16 vCPUs (AMD EPYC), summing to 19 min.", "r²SCAN single point, 2 runs (76 atoms, 3 k-points): 18 to 20 s each on 4 vCPUs (AMD EPYC).", "r²SCAN DFPT permittivity and Born charges with their ground state (19 atoms, 32 k-points, further k-points of its own for the field's response): 20 s on 16 vCPUs (AMD EPYC).", "phono3py and FourPhonon, phonon Boltzmann transport with three-phonon scattering and randomly sampled four-phonon processes, after a fit of force constants to given forces (19 atoms, 441 three-phonon q-points): 5.0 min on 16 vCPUs (AMD EPYC).", "Together these used 6.4 vCPU-hours."]}}